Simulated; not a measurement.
{"formula": "TlCaBrCl2", "space_group": "Cmcm", "property": "effective masses", "method": {"name": "r²SCAN+rVV10 without spin–orbit coupling or phonons, as the bare bands' conductivity masses, averaged over each edge's carriers at 300 K", "program": "The DFT code and BoltzTraP2 26.3.1", "known_error": "Without spin–orbit coupling, masses in compounds of Tl, Pb, Bi, Po or At can be far off, and in our tests on two lead chalcogenides were about four times the measured ones or more."}, "notes": ["A carrier's mass is the harmonic mean over directions.", "The distance to the next band is the least at one k-point, among the states within 0.1 eV of the edge.", "Spin–orbit coupling on its heavy atoms can change the masses markedly.", "Coordinates of k are in the reciprocal axes of the conventional cell.", "The remaining notes are on the crystal's structure and ground state.", "Without spin–orbit coupling, the gap in r²SCAN+rVV10 of a halide of Tl or Pb is typically about 10% too narrow.", "With spin–orbit coupling a gap in r²SCAN+rVV10 is usually too narrow, so it needn't be nearer the real one than the gap without."], "values": {"electron_mass_mₑ": 0.53, "electron_masses_by_direction_mₑ": {"along b": 0.41, "along a": 0.55, "along c": 0.73}, "electron_density_of_states_mass_mₑ": 0.54, "effective_density_of_conduction_states_at_300_K_per_cm3": 1e+19, "conduction_bottom_at": "zone-boundary point k = (0, 1, 0)", "distance_to_the_next_conduction_band_eV": 0.74, "hole_mass_mₑ": 2.2, "hole_masses_by_direction_mₑ": {"along b": 1.6, "along a": 2.4, "along c": 3.1}, "hole_density_of_states_mass_mₑ": 2.9, "effective_density_of_valence_states_at_300_K_per_cm3": 1.3e+20, "valence_top_at": "near k = (0.11, 1, 0)", "distance_to_the_next_valence_band_eV": 0.03}, "structure": {"cell": {"a": 4.049, "b": 13.002, "c": 10.94}, "sites": [["Tl", "4c", 0, 0.243, 0.25], ["Ca", "4a", 0, 0, 0], ["Br", "4c", 0, 0.9373, 0.25], ["Cl", "8f", 0, 0.3635, 0.5431]], "relaxed_in": "r²SCAN+rVV10", "starting_structure": "a calculated one, made by putting other elements into a structure from the Materials Project or the Crystallography Open Database and relaxing it with the learned potential PET-OMat"}, "ground_state": {"method": "r²SCAN+rVV10", "program": "dft", "energy_above_hull_meV_per_atom": 21, "magnetic_order": "none"}, "run_times": {"this_property": ["r²SCAN+rVV10 single point with band energies, 6 runs (10 atoms, 48 k-points): from 7 s (bands at 50 k-points) to 21 s (bands at 236 k-points) on 16 vCPUs, summing to 66 s.", "r²SCAN+rVV10 single point with band energies (10 atoms, 48 k-points, bands at 1 k-point): 8 s on 4 vCPUs (AMD EPYC).", "BoltzTraP2, band interpolation and Boltzmann transport (10 atoms, 6 bands, 579 irreducible k-points): 18 s on 4 vCPUs (AMD EPYC).", "Together these used 19 vCPU-minutes."]}}